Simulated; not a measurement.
{"formula": "Y2CS", "space_group": "R3m", "property": "effective masses", "method": {"name": "r²SCAN without spin–orbit coupling or phonons, as the bare bands' conductivity masses, averaged over each edge's carriers at 300 K", "program": "The DFT code and BoltzTraP2 26.3.1", "known_error": "In our tests against HSE06 with spin–orbit coupling, r²SCAN's mean masses were 8% off for the electrons of 12 semiconductors and 13% off for the holes of nine, which were mostly too light."}, "notes": ["A carrier's mass is the harmonic mean over directions.", "The distance to the next band is the least at one k-point, among the states within 0.1 eV of the edge.", "Coordinates of k are in the reciprocal axes of the conventional cell."], "structure": {"cell": {"a": 3.681, "c": 19.599}, "sites": [["Y", "3a", 0, 0, 0], ["Y", "3a", 0, 0, 0.1951], ["C", "3a", 0, 0, 0.5966], ["S", "3a", 0, 0, 0.7657]], "relaxed_in": "r²SCAN", "starting_structure": "a calculated one from the Alexandria database"}, "values": {"electron_mass_mₑ": 0.33, "electron_masses_by_direction_mₑ": {"in the ab plane": 0.27, "along c": 0.56}, "electron_density_of_states_mass_mₑ": 0.91, "effective_density_of_conduction_states_at_300_K_per_cm3": 2.2e+19, "conduction_bottom_at": "zone-boundary point k = (0, 0.5, 1)", "distance_to_the_next_conduction_band_eV": 3.21, "hole_mass_mₑ": 0.63, "hole_masses_by_direction_mₑ": {"in the ab plane": 0.51, "along c": 1.2}, "hole_density_of_states_mass_mₑ": 2.2, "effective_density_of_valence_states_at_300_K_per_cm3": 8e+19, "valence_top_at": "zone-boundary point k = (0, 0.5, 1)", "distance_to_the_next_valence_band_eV": 0.0}, "ground_state": {"method": "r²SCAN", "program": "dft", "energy_above_hull_meV_per_atom": 90, "magnetic_order": "none"}, "notes_on_the_results": {"notes": ["The remaining notes are on the crystal's structure and ground state.", "The crystal lies 90 meV per atom above another structure of this formula, one from Alexandria in space group R-3m.", "At its size, the gap in r²SCAN is typically 20 to 40% too narrow, by our tests, and can be under half the real one."]}, "run_times": {"this_property": ["r²SCAN single point with band energies, 5 runs (4 atoms, 338 k-points): from 10 s (bands at 259 k-points) to 18 s (bands at 320 k-points) on 4 vCPUs (Intel Xeon), summing to 72 s.", "BoltzTraP2, band interpolation and Boltzmann transport (4 atoms, 4 bands, 611 irreducible k-points): 11 s on 4 vCPUs (Intel Xeon).", "Together these used 5.5 vCPU-minutes."]}}